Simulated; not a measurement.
{"formula": "Pd8Al2Sn", "space_group": "C2/m", "property": "Bader charges", "method": {"name": "r²SCAN, with Bader's analysis of the density", "program": "our DFT code", "known_error": "In our tests on over 100 crystals, our DFT code's and VASP's mean charges of an element differed by 0.01 e in the median, and by about 0.3 e at most, in perchlorates, where our DFT code's match a calculation with all the electrons."}, "notes": ["Sites are numbered by element in the order of the structure's list, and are given only where an element's atoms differ by 0.05 e or more.", "A Bader charge is not an oxidation state: in a salt it's usually smaller, and in an alloy it also counts how the atoms share the space.", "Our own script averages the atoms' charges, and gives any maximum of the density on a bond between two like atoms of a non-metal or metalloid to those atoms.", "Electrons between the atoms, as in an electride, count as an atom's unless the density has a maximum there.", "The values leave out spin–orbit coupling."], "structure": {"cell": {"a": 13.809, "b": 4.075, "c": 6.263, "beta": 108.93}, "sites": [["Pd", "4i", 0.1039, 0, 0.4724], ["Pd", "4i", 0.178, 0, 0.9345], ["Pd", "4i", 0.336, 0, 0.7619], ["Pd", "4i", 0.4611, 0, 0.265], ["Al", "4i", 0.2882, 0, 0.3377], ["Sn", "2a", 0, 0, 0]], "relaxed_in": "r²SCAN", "starting_structure": "a calculated one from the Alexandria database"}, "values": {"mean_charges_e": {"Pd": -0.58, "Al": 1.93, "Sn": 0.79}, "charges_of_unlike_sites_e": {"Pd1": -0.58, "Pd2": -0.58, "Pd3": -0.77, "Pd4": -0.4}, "mean_basin_volumes_Å3": {"Pd": 17.3, "Al": 6.0, "Sn": 16.0}}, "ground_state": {"method": "r²SCAN", "program": "our DFT code", "energy_above_hull_meV_per_atom": 34, "magnetic_order": "none"}, "run_times": {"this_property": ["Our DFT code, r²SCAN single point with Bader charges (11 atoms, 576 k-points): 21 s on 16 vCPUs (AMD EPYC)."]}}